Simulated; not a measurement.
{"formula": "Sc2ZnC", "space_group": "P6_3/mmc", "property": "optical response and colour of a metal", "method": {"name": "r²SCAN", "program": "dft", "known_error": "In our tests on 21 metals, its reflectance near 633 nm missed the measured one by 4 percentage points in the median, but by 19 to 28 in copper, TiN and AuAl₂, and in an earlier test by 38 in VN."}, "notes": ["The spectrum is that of independent particles, without local fields or spin–orbit coupling. The free electrons' damping isn't calculated, but taken as 0.1 eV. The transitions between bands are smeared by 0.1 eV, and their lifetimes, which would smooth peaks and dips, are left out.", "A reflectance is a flat surface's at normal incidence, and the colour is that of its mirror reflection in daylight. They and ε are means over polarisations. The film is free-standing and has that mean ε, and the sunlight is AM1.5G. The sphere is far smaller than the wavelength, and a value for a range is a mean over photon energy. The dip is the lowest clear local minimum from 390 to 750 nm, and its place is only rough.", "These are the figures of the magnetic order that is given, and can change much with that order. The plasma energy and colour can be far off if the moments are false.", "The lowest plasmon is taken as the first energy at which ε₁ rises through zero with an ε₂ under 2, or under 5 if that zero is sharp. The strongest peak of energy loss can lie far higher. Over 8 eV ε₁ often grazes zero, so the plasmon can be many eV wide, and another zero could have counted. Its energy hasn't been tested against measurement.", "The remaining notes are on the crystal's structure and ground state.", "r²SCAN can give a metal moments that are too large, or that the real one lacks, and can choose the wrong order."], "structure": {"cell": {"a": 3.343, "c": 14.048}, "sites": [["Sc", "4f", "1/3", "2/3", 0.587], ["Zn", "2c", "1/3", "2/3", 0.25], ["C", "2a", 0, 0, 0]], "relaxed_in": "r²SCAN", "starting_structure": "a calculated one from the Open Quantum Materials Database"}, "values": {"unscreened_plasma_energy_of_free_electrons_eV": 3.14, "least_unscreened_plasma_energy_over_polarisations_eV": 1.15, "polarisation_of_plasmon_and_onset": "across c", "lowest_plasmon_eV": 12.28, "interband_onset_eV": null, "reflectance_percent": {"450 nm": 47, "550 nm": 45, "633 nm": 40, "650 nm": 41}, "permittivity_at_633_nm": {"ε1": 2.9, "ε2": 11}, "dip_in_reflectance": {"wavelength_nm": 740, "reflectance_percent": 40}, "interband_ε2": {"0.5 eV": 41, "0.75 eV": 47, "1 eV": 36, "1.25 eV": 18, "1.5 eV": 9.9, "2 eV": 11, "3 eV": 7.7, "5 eV": 5.0}, "colour_CIELAB": {"L*": 72, "a*": -3, "b*": -2, "C*": 4}, "sunlight_absorbed_by_an_opaque_piece_percent": 48, "daylight_through_a_10_nm_film_percent": 34, "width_of_hyperbolic_range_eV": 0.01, "absorption_of_a_small_sphere_in_water_um2_per_um3": {"400 to 700 nm": 20, "700 to 1350 nm": 8.8}, "mean_interband_ε2_from_800_to_2500_nm": 31}, "ground_state": {"method": "r²SCAN", "program": "dft", "energy_above_hull_meV_per_atom": 139, "magnetic_order": "antiferromagnetic"}, "notes_on_the_results": {"notes": ["The free electrons' plasma energy is 3.14 eV (3.8 across c and 1.1 along c). The plasmon is given for light polarised across c, where the crystal conducts best. That polarisation's ε₁ first rises through zero at 1.60 eV, but with an ε₂ of 10 that is too damped to count as a plasmon. The lowest zero that is sharp, or has little loss, is the plasmon at 12.28 eV.", "Up to 8 eV, the mean ε₂ of the transitions between bands has local peaks of 48 at 0.8 eV, 13 at 2.3 eV and 7.8 at 5.9 eV. For light polarised across c, the ε₂ of the transitions between bands is already over 1 at 0.3 eV, the lowest energy that is looked at, so no onset is given. A clear window, in which it stays under 1 just above the plasmon, is looked for only where the plasmon lies under 5 eV.", "At 633 nm, depending on the polarisation, it reflects 43% across c and 35% along c, a contrast of 9 points by the unrounded values.", "Between 0.5 and 5 eV, a small sphere of it in water absorbs with its most prominent peak at 2.96 eV, where its cross-section for each volume is 36 μm² per μm³ and ε is −0.72 + 7.0i. By 5 eV that cross-section has risen further, to 76. The sphere's plasmon needs ε₁ near −3.5 and a small ε₂.", "From 0.3 eV, the lowest energy that is looked at, to 1.12 eV, ε₁ is negative for one polarisation and positive for another, and that is the widest of several such stretches. But to count as hyperbolic it has to be larger in size than ε₂ in both, and no such range is 0.05 eV wide. Within that stretch it comes nearest at 0.30 eV, where ε is −78 + 68i across c and 39 + 24i along c."]}, "run_times": {"this_property": ["r²SCAN single point with independent-particle optics (8 atoms, 900 k-points, 101 bands, k·p interpolation between the k-points, spin-polarised): 7.7 min on 4 vCPUs (Intel Xeon)."]}}